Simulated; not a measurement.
{"series": "Responses to fields and strains: Hf0.5Zr0.5O2 with n S on anion sites, in a cell of 32 formula units, stress-free", "what_changes": "the number n", "about": "These values are gathered from the members' own records, and the series may have further members that aren't given here. A pair of members is compared in the methods that have both. The methods disagree on it if two put it in opposite orders, each by more than any stated margin, and it's otherwise too close to tell if one is within that margin. Signs are counted likewise. A percentage is null where the mean size is within the margin. Agreement between methods doesn't show that they're right.", "quantities": [{"quantity": "the polar phase's mean static permittivity", "methods_and_checks": ["DFT, for one domain at 0 K, from structures that the learned potential PET-MAD proposed. Each functional has its own relaxations. Against measurements, the static permittivity of stress-free cells in r²SCAN+rVV10 had errors of −31 to +145% (8 values) in HfO2 and its alloys and −11 to +27% (6 values) in ZrO2 and its alloys."], "members": [{"member": "n = 0 (Hf16Zr16O64)", "r²SCAN+rVV10": 22.9, "r²SCAN": 23.6, "PBEsol": 24.2, "LDA": 22.7, "HSE06": 22.7}, {"member": "n = 1 (Hf16Zr16O63S)", "r²SCAN+rVV10": 23.4, "r²SCAN": 24.2, "PBEsol": 24.7, "LDA": 23.1, "HSE06": 23.3}, {"member": "n = 2 (Hf16Zr16O62S2)", "r²SCAN+rVV10": 23.9, "r²SCAN": 24.7, "PBEsol": 25.1, "LDA": 23.5, "HSE06": 23.7}, {"member": "n = 4 (Hf16Zr16O60S4)", "r²SCAN+rVV10": 25.6, "r²SCAN": 26.3, "PBEsol": 26.6, "LDA": 25.2, "HSE06": 25.2}], "agreement": {"margin": 0.3, "all methods": {"on_each_member's_sign": {"agree": 4, "disagree": 0}, "on_each_pair's_order": {"agree": 6, "disagree": 0}}, "r²SCAN against r²SCAN+rVV10": {"on_each_member's_sign": {"agree": 4, "disagree": 0}, "on_each_pair's_order": {"agree": 6, "disagree": 0}, "mean_difference": 0.75, "mean_absolute_difference_as_percent_of_the_mean_size": 3.1, "mean_absolute_difference_in_changes_between_members_as_percent_of_their_mean_size": 4.7}, "PBEsol against r²SCAN+rVV10": {"on_each_member's_sign": {"agree": 4, "disagree": 0}, "on_each_pair's_order": {"agree": 6, "disagree": 0}, "mean_difference": 1.2, "mean_absolute_difference_as_percent_of_the_mean_size": 5.0, "mean_absolute_difference_in_changes_between_members_as_percent_of_their_mean_size": 11.6}, "LDA against r²SCAN+rVV10": {"on_each_member's_sign": {"agree": 4, "disagree": 0}, "on_each_pair's_order": {"agree": 6, "disagree": 0}, "mean_difference": -0.325, "mean_absolute_difference_as_percent_of_the_mean_size": 1.4, "mean_absolute_difference_in_changes_between_members_as_percent_of_their_mean_size": 8.1}, "HSE06 against r²SCAN+rVV10": {"on_each_member's_sign": {"agree": 4, "disagree": 0}, "on_each_pair's_order": {"agree": 6, "disagree": 0}, "mean_difference": -0.225, "mean_absolute_difference_as_percent_of_the_mean_size": 0.9, "mean_absolute_difference_in_changes_between_members_as_percent_of_their_mean_size": 10.5}}}, {"quantity": "the polar phase's e33, in C/m²", "methods_and_checks": ["DFT, for one domain at 0 K, from structures that the learned potential PET-MAD proposed. Each functional has its own relaxations. Signs are for an axis along the polarisation, as counted from the fluorite structure. This quantity wasn't checked against measurements in HfO2 or ZrO2."], "members": [{"member": "n = 0 (Hf16Zr16O64)", "r²SCAN+rVV10": -1.52, "r²SCAN": -1.37, "PBEsol": -1.44, "LDA": -1.61, "HSE06": -1.35}, {"member": "n = 1 (Hf16Zr16O63S)", "r²SCAN+rVV10": -1.58, "r²SCAN": -1.45, "PBEsol": -1.48, "LDA": -1.65, "HSE06": -1.46}, {"member": "n = 2 (Hf16Zr16O62S2)", "r²SCAN+rVV10": -1.57, "r²SCAN": -1.42, "PBEsol": -1.46, "LDA": -1.66, "HSE06": -1.42}, {"member": "n = 4 (Hf16Zr16O60S4)", "r²SCAN+rVV10": -1.83, "r²SCAN": -1.55, "PBEsol": -1.68, "LDA": -2.03, "HSE06": -1.53}], "agreement": {"margin": 0.015, "all methods": {"on_each_member's_sign": {"agree": 4, "disagree": 0}, "on_each_pair's_order": {"agree": 5, "disagree": 0, "too_close_to_tell": 1}}, "r²SCAN against r²SCAN+rVV10": {"on_each_member's_sign": {"agree": 4, "disagree": 0}, "on_each_pair's_order": {"agree": 5, "disagree": 0, "too_close_to_tell": 1}, "mean_difference": 0.178, "mean_absolute_difference_as_percent_of_the_mean_size": 10.9, "mean_absolute_difference_in_changes_between_members_as_percent_of_their_mean_size": 47.9}, "PBEsol against r²SCAN+rVV10": {"on_each_member's_sign": {"agree": 4, "disagree": 0}, "on_each_pair's_order": {"agree": 5, "disagree": 0, "too_close_to_tell": 1}, "mean_difference": 0.11, "mean_absolute_difference_as_percent_of_the_mean_size": 6.8, "mean_absolute_difference_in_changes_between_members_as_percent_of_their_mean_size": 23.4}, "LDA against r²SCAN+rVV10": {"on_each_member's_sign": {"agree": 4, "disagree": 0}, "on_each_pair's_order": {"agree": 5, "disagree": 0, "too_close_to_tell": 1}, "mean_difference": -0.112, "mean_absolute_difference_as_percent_of_the_mean_size": 6.9, "mean_absolute_difference_in_changes_between_members_as_percent_of_their_mean_size": 41.5}, "HSE06 against r²SCAN+rVV10": {"on_each_member's_sign": {"agree": 4, "disagree": 0}, "on_each_pair's_order": {"agree": 5, "disagree": 0, "too_close_to_tell": 1}, "mean_difference": 0.185, "mean_absolute_difference_as_percent_of_the_mean_size": 11.4, "mean_absolute_difference_in_changes_between_members_as_percent_of_their_mean_size": 59.6}}}, {"quantity": "the polar phase's d33 with its plane clamped, in pm/V", "methods_and_checks": ["DFT, for one domain at 0 K, from structures that the learned potential PET-MAD proposed. Each functional has its own relaxations. Signs are for an axis along the polarisation, as counted from the fluorite structure. This quantity wasn't checked against measurements in HfO2 or ZrO2."], "members": [{"member": "n = 0 (Hf16Zr16O64)", "r²SCAN+rVV10": -3.88, "r²SCAN": -3.48, "PBEsol": -3.82, "LDA": -4.16, "HSE06": -3.32}, {"member": "n = 1 (Hf16Zr16O63S)", "r²SCAN+rVV10": -4.24, "r²SCAN": -3.87, "PBEsol": -4.14, "LDA": -4.45, "HSE06": -3.78}, {"member": "n = 2 (Hf16Zr16O62S2)", "r²SCAN+rVV10": -4.5, "r²SCAN": -4.02, "PBEsol": -4.32, "LDA": -4.77, "HSE06": -3.9}, {"member": "n = 4 (Hf16Zr16O60S4)", "r²SCAN+rVV10": -5.94, "r²SCAN": -4.89, "PBEsol": -5.6, "LDA": -6.72, "HSE06": -4.62}], "agreement": {"margin": 0.05, "all methods": {"on_each_member's_sign": {"agree": 4, "disagree": 0}, "on_each_pair's_order": {"agree": 6, "disagree": 0}}, "r²SCAN against r²SCAN+rVV10": {"on_each_member's_sign": {"agree": 4, "disagree": 0}, "on_each_pair's_order": {"agree": 6, "disagree": 0}, "mean_difference": 0.575, "mean_absolute_difference_as_percent_of_the_mean_size": 12.4, "mean_absolute_difference_in_changes_between_members_as_percent_of_their_mean_size": 32.9}, "PBEsol against r²SCAN+rVV10": {"on_each_member's_sign": {"agree": 4, "disagree": 0}, "on_each_pair's_order": {"agree": 6, "disagree": 0}, "mean_difference": 0.17, "mean_absolute_difference_as_percent_of_the_mean_size": 3.7, "mean_absolute_difference_in_changes_between_members_as_percent_of_their_mean_size": 14.3}, "LDA against r²SCAN+rVV10": {"on_each_member's_sign": {"agree": 4, "disagree": 0}, "on_each_pair's_order": {"agree": 6, "disagree": 0}, "mean_difference": -0.385, "mean_absolute_difference_as_percent_of_the_mean_size": 8.3, "mean_absolute_difference_in_changes_between_members_as_percent_of_their_mean_size": 26.7}, "HSE06 against r²SCAN+rVV10": {"on_each_member's_sign": {"agree": 4, "disagree": 0}, "on_each_pair's_order": {"agree": 6, "disagree": 0}, "mean_difference": 0.735, "mean_absolute_difference_as_percent_of_the_mean_size": 15.8, "mean_absolute_difference_in_changes_between_members_as_percent_of_their_mean_size": 40.7}}}, {"quantity": "the tetragonal phase's mean static permittivity", "methods_and_checks": ["DFT, for one domain at 0 K, from structures that the learned potential PET-MAD proposed. Each functional has its own relaxations. Against measurements, the static permittivity of stress-free cells in r²SCAN+rVV10 had errors of −31 to +145% (8 values) in HfO2 and its alloys and −11 to +27% (6 values) in ZrO2 and its alloys."], "members": [{"member": "n = 0 (Hf16Zr16O64)", "r²SCAN+rVV10": 60.2, "r²SCAN": 77.3, "PBEsol": 63.4, "LDA": 46.2, "HSE06": 62.9}, {"member": "n = 1 (Hf16Zr16O63S)", "note": "In PBEsol and HSE06 the tetragonal cell has distorted with the cell's own period, and only 41 to 53% of the Hf and Zr that could have eight bonds keep them. That can halve its permittivity. The other methods are in a less distorted form. The tetragonal phase's ions don't respond linearly to fields of ±1 MV/cm in r²SCAN+rVV10, so its linear values may hold only for much smaller ones. The tetragonal phase's atoms moved further after its cell was relaxed, which leaves a stress of 0.9 GPa in PBEsol.", "r²SCAN+rVV10": 69.9, "PBEsol": 43.0, "LDA": 72.1, "HSE06": 30.1}, {"member": "n = 2 (Hf16Zr16O62S2)", "note": "In every method the tetragonal cell has distorted with the cell's own period, and only 25 to 66% of the Hf and Zr that could have eight bonds keep them. That can halve its permittivity. In r²SCAN+rVV10 the tetragonal cell would deform if it were wholly free, so its permittivity is only that of a held cell. The other methods weren't tested for that.", "PBEsol": 45.8, "LDA": 46.2, "HSE06": 29.8}, {"member": "n = 4 (Hf16Zr16O60S4)", "note": "In every method the tetragonal cell has distorted with the cell's own period, and only 34 to 44% of the Hf and Zr that could have eight bonds keep them. That can halve its permittivity.", "r²SCAN+rVV10": 35.5, "r²SCAN": 40.0, "PBEsol": 36.6, "LDA": 31.6, "HSE06": 43.0}]}, {"quantity": "the monoclinic phase's mean static permittivity", "methods_and_checks": ["DFT, for one domain at 0 K, from structures that the learned potential PET-MAD proposed. Each functional has its own relaxations. Against measurements, the static permittivity of stress-free cells in r²SCAN+rVV10 had errors of −31 to +145% (8 values) in HfO2 and its alloys and −11 to +27% (6 values) in ZrO2 and its alloys."], "members": [{"member": "n = 0 (Hf16Zr16O64)", "r²SCAN+rVV10": 18.5, "r²SCAN": 18.8, "PBEsol": 19.4, "LDA": 18.5, "HSE06": 18.1}, {"member": "n = 1 (Hf16Zr16O63S)", "r²SCAN+rVV10": 19.2, "r²SCAN": 19.7, "PBEsol": 20.2, "LDA": 19.2, "HSE06": 18.8}, {"member": "n = 2 (Hf16Zr16O62S2)", "r²SCAN+rVV10": 19.7, "r²SCAN": 20.2, "PBEsol": 20.7, "LDA": 19.6, "HSE06": 19.3}, {"member": "n = 4 (Hf16Zr16O60S4)", "r²SCAN+rVV10": 20.7, "r²SCAN": 21.4, "PBEsol": 21.8, "LDA": 20.6, "HSE06": 20.5}], "agreement": {"margin": 0.2, "all methods": {"on_each_member's_sign": {"agree": 4, "disagree": 0}, "on_each_pair's_order": {"agree": 6, "disagree": 0}}, "r²SCAN against r²SCAN+rVV10": {"on_each_member's_sign": {"agree": 4, "disagree": 0}, "on_each_pair's_order": {"agree": 6, "disagree": 0}, "mean_difference": 0.5, "mean_absolute_difference_as_percent_of_the_mean_size": 2.6, "mean_absolute_difference_in_changes_between_members_as_percent_of_their_mean_size": 16.9}, "PBEsol against r²SCAN+rVV10": {"on_each_member's_sign": {"agree": 4, "disagree": 0}, "on_each_pair's_order": {"agree": 6, "disagree": 0}, "mean_difference": 1.0, "mean_absolute_difference_as_percent_of_the_mean_size": 5.1, "mean_absolute_difference_in_changes_between_members_as_percent_of_their_mean_size": 8.5}, "LDA against r²SCAN+rVV10": {"on_each_member's_sign": {"agree": 4, "disagree": 0}, "on_each_pair's_order": {"agree": 6, "disagree": 0}, "mean_difference": -0.05, "mean_absolute_difference_as_percent_of_the_mean_size": 0.3, "mean_absolute_difference_in_changes_between_members_as_percent_of_their_mean_size": 5.6}, "HSE06 against r²SCAN+rVV10": {"on_each_member's_sign": {"agree": 4, "disagree": 0}, "on_each_pair's_order": {"agree": 6, "disagree": 0}, "mean_difference": -0.35, "mean_absolute_difference_as_percent_of_the_mean_size": 1.8, "mean_absolute_difference_in_changes_between_members_as_percent_of_their_mean_size": 8.5}}}]}